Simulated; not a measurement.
{"title": "HCl breaking the last Si–O back bond of (*O)SiF₃, on amorphous SiO₂ with 4.1 OH per nm² (after 1 HF), at site 2", "sort": "cleavage of the last back bond", "process": "chemical etching, by neutral molecules or atoms in a vacuum, with no ions, light or solvent", "equation": "(*O)SiF₃ + HCl(g) → *OH + SiClF₃(g)", "notation": "A star marks an atom that is bound to the rest of the solid, a dot a dangling bond, and (g) one molecule or atom in the gas.", "surface": "amorphous SiO₂ with 4.1 OH per nm². On the reacting Si atom, F and F took the place of OH and OH. The surface had already been through (*O)₂SiF₂ + HF(g) → (*O)SiF₃ + *OH. Each earlier step gave the lowest such product that a search found, whatever its barrier. The values are those of this slab's site 2 alone, and a glass's other sites can differ widely, even with the same formula.", "molecules": ["HCl, hydrogen chloride"], "series": [{"series": "A molecule breaks one of a surface atom's bonds (the proton's relay: none; the surface: amorphous SiO₂ with 4.1 OH per nm²; the site: 2; the bond: to *O (a back bond); the atom's end groups: F₃; the atom's bonds to the solid: 1; the earlier steps: 1 × HF)", "what_changes": "the etchant", "here": "HCl"}, {"series": "A molecule breaks one of a surface atom's bonds (the etchant: HCl; the proton's relay: none; the atom's end groups: F₃; the atom's bonds to the solid: 1; the earlier steps: 1 × HF; the kind of bond: one to the solid)", "what_changes": "the surface and its site", "here": "amorphous SiO₂ with 4.1 OH per nm²; site 2; (*O)SiF₃; bond to *O (a back bond)"}, {"series": "A molecule breaks one of a surface atom's bonds (the etchant: HCl; the proton's relay: none; the surface: amorphous SiO₂ with 4.1 OH per nm²; the site: 2; the atom's end groups at first: F₂; the kind of bond: one to the solid; the earlier steps' gas: HF)", "what_changes": "the number of earlier steps on that atom", "here": "1, (*O)SiF₃, bond to *O (a back bond)"}], "method": {"slab": "The slab was cut from a glass that the learned potential PET-MAD-S 1.6 quenched from the melt, and that r²SCAN+rVV10 relaxed to zero stress. Its lower part is held, and the cut bonds there are capped with H or OH. That potential chose which silanols to condense, and annealed the top, and r²SCAN+rVV10 then chose among several forms. For this record DFT relaxed all but the 34 held atoms of the slab's 101 (Si₂₉H₁₁O₅₈F₃), in a periodic cell of 12.05 by 12.04 Å at 91° (1.45 nm²) that is 25 Å high.", "dft": "Plane-wave PAW DFT, with a cutoff of 570 eV (around which the plane waves fade out), the Γ point alone, Gaussian smearing of 0.01 eV and a dipole correction. Each gas is one molecule in a box, at the same cutoff. Structures were converged on r²SCAN+rVV10's own forces, to 0.03 eV/Å unless a doubt says otherwise, by our optimiser, in which a learned potential only chooses the next point. Each energy is then a single point with a search for lower electronic states, magnetic ones included. The values in HSE06-D3(BJ), rev-vdW-DF2, RPBE and ωB97M-V are such single points on r²SCAN+rVV10's structures, and not those methods' own minima or saddles. RPBE has no dispersion term, so can put a state that dispersion binds, as it does a large adsorbed molecule, far too high.", "search": "Paths were searched with the potential PET-MAD (PET-MAD-S 1.6, learned from r²SCAN without spin), with D3(BJ) added. From 1 choice of reacting atoms it relaxed 157 poses with the bonds half made, tried to climb from 7 of them to saddles, and drove the bonds from 16 other starts, and found 22 paths, repeats included. 3 of the lowest paths were then tried in DFT. The record gives one that runs downhill from the gas if there is one, and otherwise the lowest, preferring those without side reactions. Each saddle has a negative curvature in DFT, and was followed down on both sides. A lower path, or another reaction altogether, may exist. Any barrier between the gas and the path's start wasn't searched for in DFT. Beside those counts, a second search from 26 new starts, with another learned potential, offered DFT one further path. The lowest product was also sought by a second search, from new starts. DFT also relaxed an adsorbed form that was built from a like step's. That gave the adsorbed complex.", "clusters": "A value “on a cluster” is the slab's in ωB97M-V, plus the named method's less ωB97M-V's on H4ClF3OSi2, which is cut from each structure around the reacting atoms, with H on its 3 cut bonds. A gas is its own cluster. Those runs are the DFT code's, all-electron and scalar-relativistic, with the functionals in x2c-TZVPPall with added diffuse functions, and with no counterpoise correction. CCSD(T) is on restricted Hartree–Fock orbitals, with a frozen core and frozen natural orbitals, in x2c-TZVPPall, and MP2 adds the step to x2c-QZVPPall with diffuse functions, without extrapolating. Whatever the cluster leaves out, such as most of a molecule's binding by dispersion, stays the hybrid's. As a test of the cut, the change from r²SCAN+rVV10 to ωB97M-V in the barrier differs by 0.07 eV between cluster and slab, or 5% of that value. The lowest product has a cluster of its own, around its reacting atoms and any other changed bonds, which is cut from the surface before the step too. No test of that cut is given.", "zero_point_terms": "They are harmonic, from the vibrations of 8 atoms at and around the reacting bonds, with all the others held.", "warnings": "The optimiser's points go through the program's interface for dynamics, which can warn of a trajectory's energy whenever the search jumps to an unrelated structure. A real change of electronic state at a given structure shows against its single point, and is then listed as a doubt."}, "known_errors": ["Where 17 saddles from the same search were set against experiments, mostly for small molecules on silicon and metals, r²SCAN+rVV10's energy from the gas was off by 0.38 eV on average (70% of their mean size), and too low in 16. Against seven measured activation energies of eliminations from silanes, halodisilanes and germanes in the gas, r²SCAN+rVV10 with zero-point terms was off by 0.18 eV on average (8%), and missed our mark on the changes between like reactions (0.28 eV off, or about 100% of their mean size). On those molecules ωB97M-V (7%) and CCSD(T) (5%) met our marks. The highest step of one atom's removal didn't predict the measured activation energies of eight whole etches of Si and SiO₂, and missed our mark. Three of those, all by halogens or their atoms, had a stage for which no path to a stable product was found, and the other five were off by 0.8 eV on average (about 80%).", "In a random 44 steps with a whole barrier, a harder search from another seed moved that by a mean 0.04 eV (3%), and lowered no highest saddle by over 0.05 eV, but in two it found only a barrier 0.3 or 0.5 eV (5 or 48%) higher. Of eight with a partial or stray path, it lowered one by 1.05 eV (75% of those barriers' mean). Of 11 with no barrier, it gave a saddle in one. ", "Energies are electronic ones, extrapolated to no smearing, with no zero-point, thermal or entropy terms and no spin–orbit coupling. They hold for this slab and coverage, and the slab's size wasn't varied for this case.", "A surface that earlier steps prepared may not be in its lowest form. "], "doubts": ["This is one patch of 1.5 nm² of one glass, whose sites differ from each other and from other patches'. It has strained small rings, and hollows about 5 Å deep."], "reacting_bonds": {"mechanism_searched": "The reacting Si atom gains Cl, and the O atom from which it parts gains H.", "site_and_mechanism": "directly", "bonds_to_form": ["Si72–Cl102", "O70–H103"], "bonds_to_break": ["Cl102–H103", "Si72–O70"]}, "outcome": "Two saddles were found on the path.", "values": [{"quantity": "barrier", "definition": "The energy of saddle 1 less that of the adsorbed complex. It's the path's largest rise from a minimum to a later saddle. The path itself starts 0.19 eV above the latter, and no barrier between those two was calculated.", "eV": {"r²SCAN+rVV10": 1.48, "CCSD(T) on a cluster": 1.66, "HSE06-D3(BJ)": 1.55, "rev-vdW-DF2": 1.45, "RPBE": 1.56, "ωB97M-V": 1.54}, "agreement": "The slab's 4 methods with dispersion span 0.10 eV, or 7% of r²SCAN+rVV10's value.", "zero_point_term_to_add_eV": {"r²SCAN+rVV10": 0.0}}, {"quantity": "saddle's energy from the gas", "definition": "The energy of saddle 1 less that of the reactants apart. It's negative where the saddle lies below the gas's level.", "eV": {"r²SCAN+rVV10": 0.93, "CCSD(T) on a cluster": 1.23, "HSE06-D3(BJ)": 1.01, "rev-vdW-DF2": 0.95, "RPBE": 1.41, "ωB97M-V": 1.09}, "agreement": "The slab's 4 methods with dispersion agree on the sign, and span 0.16 eV, or 17% of r²SCAN+rVV10's value. RPBE, without dispersion, has the same sign as r²SCAN+rVV10.", "zero_point_term_to_add_eV": {"r²SCAN+rVV10": 0.06}}, {"quantity": "reverse barrier", "definition": "The energy of saddle 1 less that of the path's end. It's the largest such rise on the way back from the path's end.", "eV": {"r²SCAN+rVV10": 0.89, "CCSD(T) on a cluster": 1.05, "HSE06-D3(BJ)": 0.98, "rev-vdW-DF2": 0.9, "RPBE": 1.13, "ωB97M-V": 1.01}, "agreement": "The slab's 4 methods with dispersion span 0.12 eV, or 13% of r²SCAN+rVV10's value.", "zero_point_term_to_add_eV": {"r²SCAN+rVV10": -0.07}}, {"quantity": "adsorption energy", "definition": "The energy of the adsorbed complex less that of the reactants apart. It's negative where the gas binds, before it reacts. Only places near the reacting sites were searched.", "eV": {"r²SCAN+rVV10": -0.55, "CCSD(T) on a cluster": -0.44, "HSE06-D3(BJ)": -0.54, "rev-vdW-DF2": -0.5, "RPBE": -0.16, "ωB97M-V": -0.45}, "agreement": "The slab's 4 methods with dispersion agree on the sign, and span 0.10 eV, or 18% of r²SCAN+rVV10's value. RPBE, without dispersion, has the same sign as r²SCAN+rVV10.", "zero_point_term_to_add_eV": {"r²SCAN+rVV10": 0.06}}, {"quantity": "reaction energy", "definition": "The energy of the products apart less that of the reactants apart. It's negative where the step releases energy. The surface after was relaxed from this path's end, and may not be in its lowest form.", "eV": {"r²SCAN+rVV10": 0.45, "CCSD(T) on a cluster": 0.55, "HSE06-D3(BJ)": 0.42, "rev-vdW-DF2": 0.33, "RPBE": -0.04, "ωB97M-V": 0.48}, "agreement": "The slab's 4 methods with dispersion agree on the sign, and span 0.15 eV, or 33% of r²SCAN+rVV10's value. RPBE, without dispersion, has the opposite sign to r²SCAN+rVV10.", "zero_point_term_to_add_eV": {"r²SCAN+rVV10": 0.1}}, {"quantity": "reaction energy to the lowest product found", "definition": "The same equation's energy, to the lowest product of a separate search over sites and conformers, which a learned potential proposed and DFT relaxed. No path to that product was calculated. This case's series take this value. Its route or site: directly. In it O70 is bonded to H103 and Si79; H103 is bonded to O70.", "eV": {"r²SCAN+rVV10": 0.4, "CCSD(T) on a cluster": 0.49, "HSE06-D3(BJ)": 0.37, "rev-vdW-DF2": 0.29, "RPBE": -0.08, "ωB97M-V": 0.42}, "agreement": "The slab's 4 methods with dispersion agree on the sign, and span 0.13 eV, or 32% of r²SCAN+rVV10's value. RPBE, without dispersion, has the opposite sign to r²SCAN+rVV10."}, {"quantity": "reaction energy before anything leaves", "definition": "The energy of the path's end less that of the reactants apart.", "eV": {"r²SCAN+rVV10": 0.04, "CCSD(T) on a cluster": 0.17, "HSE06-D3(BJ)": 0.03, "rev-vdW-DF2": 0.05, "RPBE": 0.28, "ωB97M-V": 0.08}, "agreement": "The slab's 4 methods with dispersion agree on the sign, and span 0.05 eV. RPBE, without dispersion, has the same sign as r²SCAN+rVV10.", "zero_point_term_to_add_eV": {"r²SCAN+rVV10": 0.12}}, {"quantity": "desorption energy of what leaves", "definition": "The energy of the products apart less that of the path's end. It includes the surface's relaxation afterwards, and no barrier to it was searched for.", "eV": {"r²SCAN+rVV10": 0.41, "CCSD(T) on a cluster": 0.38, "HSE06-D3(BJ)": 0.39, "rev-vdW-DF2": 0.29, "RPBE": -0.31, "ωB97M-V": 0.4}, "agreement": "The slab's 4 methods with dispersion agree on the sign, and span 0.12 eV, or 29% of r²SCAN+rVV10's value. RPBE, without dispersion, has the opposite sign to r²SCAN+rVV10.", "zero_point_term_to_add_eV": {"r²SCAN+rVV10": -0.02}}], "rate_constants": {"about": "log₁₀ of rates in s⁻¹ over one saddle at one site, by harmonic transition-state theory. Each takes its method's energies, and r²SCAN+rVV10's quantum vibrations of the atoms that the zero-point terms cover, with those under 50 cm⁻¹ raised to that. The spread is that of the methods with dispersion. It isn't the whole error, since tunnelling, other paths, anharmonic motion and the other atoms' entropy are left out. None is given where a barrier is too low for the theory, or from a molecule that the method binds by under 3kT. They haven't been checked against measurements, and aren't rates of growth or etching.", "tables": [{"of": "From the gas over saddle 1. It's for a free site and an ideal gas at 1 Torr, and holds while adsorbed molecules mostly desorb again. None is given where they would mostly fill the site.", "rates": [{"celsius": 25, "log10_per_second": {"r²SCAN+rVV10": -14.4, "CCSD(T) on a cluster": -19.4, "HSE06-D3(BJ)": -15.8, "rev-vdW-DF2": -14.7, "RPBE": -22.4, "ωB97M-V": -17.1}, "spread_in_decades": 5.0}, {"celsius": 250, "log10_per_second": {"r²SCAN+rVV10": -7.4, "CCSD(T) on a cluster": -10.2, "HSE06-D3(BJ)": -8.2, "rev-vdW-DF2": -7.6, "RPBE": -12.0, "ωB97M-V": -8.9}, "spread_in_decades": 2.8}, {"celsius": 600, "log10_per_second": {"r²SCAN+rVV10": -3.5, "CCSD(T) on a cluster": -5.3, "HSE06-D3(BJ)": -4.0, "rev-vdW-DF2": -3.7, "RPBE": -6.3, "ωB97M-V": -4.5}, "spread_in_decades": 1.8}]}, {"of": "From the adsorbed complex over saddle 1. The molecule can desorb instead, so this doesn't rank gases by how readily they react.", "rates": [{"celsius": 25, "log10_per_second": {"r²SCAN+rVV10": -13.0, "CCSD(T) on a cluster": -16.1, "HSE06-D3(BJ)": -14.3, "rev-vdW-DF2": -12.5, "RPBE": -14.4, "ωB97M-V": -14.0}, "spread_in_decades": 3.6}, {"celsius": 250, "log10_per_second": {"r²SCAN+rVV10": -2.3, "CCSD(T) on a cluster": -4.1, "HSE06-D3(BJ)": -3.0, "rev-vdW-DF2": -2.0, "RPBE": null, "ωB97M-V": -2.8}, "spread_in_decades": 2.1}, {"celsius": 600, "log10_per_second": {"r²SCAN+rVV10": 3.4, "CCSD(T) on a cluster": 2.4, "HSE06-D3(BJ)": 3.0, "rev-vdW-DF2": 3.6, "RPBE": null, "ωB97M-V": 3.1}, "spread_in_decades": 1.2}]}, {"of": "Backwards from the path's end over saddle 1. The molecule can desorb instead, so this doesn't rank gases by how readily they react.", "rates": [{"celsius": 25, "log10_per_second": {"r²SCAN+rVV10": -2.0, "CCSD(T) on a cluster": -4.8, "HSE06-D3(BJ)": -3.6, "rev-vdW-DF2": -2.3, "RPBE": null, "ωB97M-V": -4.1}, "spread_in_decades": 2.8}, {"celsius": 250, "log10_per_second": {"r²SCAN+rVV10": 3.9, "CCSD(T) on a cluster": 2.3, "HSE06-D3(BJ)": 3.0, "rev-vdW-DF2": 3.7, "RPBE": null, "ωB97M-V": 2.7}, "spread_in_decades": 1.6}, {"celsius": 600, "log10_per_second": {"r²SCAN+rVV10": 7.0, "CCSD(T) on a cluster": 6.0, "HSE06-D3(BJ)": 6.5, "rev-vdW-DF2": 6.9, "RPBE": null, "ωB97M-V": 6.3}, "spread_in_decades": 1.0}]}]}, "notes": ["Where two minima follow each other on the path, the saddle between them wasn't located. They can differ in conformation or in bonding."], "states": {"about": "All of these are r²SCAN+rVV10's, unless a key names another method. An atom's number is its place in the cell, and a bonded neighbour is any atom within about 1.3 times the sum of the covalent radii, which at a saddle can be a mere contact. Energies count from the surface before the step, with any arriving gas far away. An imaginary wavenumber is from DFT's curvature along a direction that the optimiser's model gave, so its size is a lower limit. Stiff vibrations are the harmonic ones above 1300 cm⁻¹, of the atoms around the reacting bonds alone. A slab's gap and edges are those of the whole thin slab at its k-points, surface states and underside included, so they aren't the material's own. Where a molecule has no bound empty level, its LUMO is a state of its box. The dipole is the whole cell's, and is positive where its positive end is on top.", "in_order": [{"state": "the surface before the step", "is": "a minimum", "lengths_Å": {"Si72–O70": 1.59}, "bonded_neighbours_Å": {"O70": "Si72 1.59, Si79 1.61", "Si72": "F98 1.56, F100 1.57, F99 1.57, O70 1.59"}, "bader_charges_e": {"O70": -1.67, "Si72": 3.39}, "gap_eV": {"r²SCAN+rVV10": 6.35, "HSE06-D3(BJ)": 7.45}, "band_edges_from_the_vacuum_eV": {"r²SCAN+rVV10": {"highest_filled": -8.33, "lowest_empty": -1.98}, "HSE06-D3(BJ)": {"highest_filled": -9.24, "lowest_empty": -1.79}}, "dipole_e_Å": -0.51, "angles_deg": {"Si72–O70–Si79": 148}}, {"state": "the arriving gas", "is": "a molecule of HCl", "lengths_Å": {"Cl102–H103": 1.28}, "stiff_vibrations_per_cm": [2973], "bonded_neighbours_Å": {"Cl102": "H103 1.28", "H103": "Cl102 1.28"}, "bader_charges_e": {"Cl102": -0.29, "H103": 0.29}, "homo_lumo_gap_eV": {"r²SCAN+rVV10": 7.77, "HSE06-D3(BJ)": 8.29}}, {"state": "the adsorbed complex", "is": "a minimum off the path, the lowest that was found with the gas whole, which may lie at another site", "energy_eV": -0.55, "lengths_Å": {"Cl102–H103": 1.34, "H103–O94": 1.62, "Cl102–H97": 2.36}, "stiff_vibrations_per_cm": [2173], "bonded_neighbours_Å": {"O94": "H95 0.96, Si74 1.64", "H97": "O96 0.97", "Cl102": "H103 1.34", "H103": "Cl102 1.34"}, "bader_charges_e": {"O94": -1.43, "H97": 0.63, "Cl102": -0.46, "H103": 0.43, "sum over the atoms from the gas": -0.02}, "gap_eV": {"r²SCAN+rVV10": 6.42, "HSE06-D3(BJ)": 7.57}, "dipole_e_Å": -0.62}, {"state": "the path's start", "is": "a minimum", "energy_eV": -0.36, "lengths_Å": {"Si72–Cl102": 4.79, "O70–H103": 2.9, "Cl102–H103": 1.32, "Si72–O70": 1.61}}, {"state": "saddle 1", "is": "a saddle", "energy_eV": 0.93, "lengths_Å": {"Si72–Cl102": 2.5, "O70–H103": 1.08, "Cl102–H103": 1.73, "Si72–O70": 1.75}, "angles_deg": {"H103–Cl102–Si72": 57, "O70–Si72–Cl102": 73, "Cl102–H103–O70": 135, "Si72–O70–H103": 95}, "imaginary_wavenumber_per_cm": 207, "stiff_vibrations_per_cm": [2107], "bonded_neighbours_Å": {"O70": "H103 1.08, Si79 1.69, Si72 1.75", "Si72": "F100 1.56, F98 1.56, F99 1.61, O70 1.75, Cl102 2.50", "Cl102": "Si72 2.50", "H103": "O70 1.08"}, "bader_charges_e": {"O70": -1.57, "Si72": 3.34, "Cl102": -0.67, "H103": 0.61}, "gap_eV": {"r²SCAN+rVV10": 5.87, "HSE06-D3(BJ)": 6.77}, "dipole_e_Å": -0.82}, {"state": "intermediate 1", "is": "a minimum", "energy_eV": 0.74, "lengths_Å": {"Si72–Cl102": 2.13, "O70–H103": 0.97, "Cl102–H103": 2.35, "Si72–O70": 1.89}}, {"state": "saddle 2", "is": "a saddle", "energy_eV": 0.75, "lengths_Å": {"Si72–Cl102": 2.1, "O70–H103": 0.97, "Cl102–H103": 2.37, "Si72–O70": 1.95}, "angles_deg": {"H103–Cl102–Si72": 67, "O70–Si72–Cl102": 83, "Cl102–H103–O70": 99, "Si72–O70–H103": 110}, "imaginary_wavenumber_per_cm": 37, "stiff_vibrations_per_cm": [3697], "bonded_neighbours_Å": {"O70": "H103 0.97, Si79 1.68, Si72 1.95", "Si72": "F98 1.57, F99 1.60, F100 1.62, O70 1.95, Cl102 2.10", "Cl102": "Si72 2.10", "H103": "O70 0.97"}, "bader_charges_e": {"O70": -1.49, "Si72": 3.32, "Cl102": -0.75, "H103": 0.65}, "gap_eV": {"r²SCAN+rVV10": 6.12, "HSE06-D3(BJ)": 7.23}, "dipole_e_Å": -0.5}, {"state": "intermediate 2", "is": "a minimum", "energy_eV": 0.02, "lengths_Å": {"Si72–Cl102": 1.99, "O70–H103": 0.97, "Cl102–H103": 4.03, "Si72–O70": 3.39}}, {"state": "the path's end", "is": "a minimum", "energy_eV": 0.04, "lengths_Å": {"Si72–Cl102": 2.0, "O70–H103": 0.97, "Cl102–H103": 3.36, "Si72–O70": 3.03}, "stiff_vibrations_per_cm": [3580], "bonded_neighbours_Å": {"O70": "H103 0.97, Si79 1.61", "Si72": "F98 1.56, F100 1.57, F99 1.57, Cl102 2.00", "Cl102": "Si72 2.00", "H103": "O70 0.97"}, "bader_charges_e": {"O70": -1.48, "Si72": 3.32, "Cl102": -0.76, "H103": 0.65}, "gap_eV": {"r²SCAN+rVV10": 6.35, "HSE06-D3(BJ)": 7.48}, "dipole_e_Å": -0.7}, {"state": "the surface after the step", "is": "a minimum", "lengths_Å": {"O70–H103": 0.97}, "stiff_vibrations_per_cm": [3592], "bonded_neighbours_Å": {"O70": "H103 0.97, Si79 1.60", "H103": "O70 0.97"}, "bader_charges_e": {"O70": -1.49, "H103": 0.65}, "gap_eV": {"r²SCAN+rVV10": 6.15, "HSE06-D3(BJ)": 7.29}, "band_edges_from_the_vacuum_eV": {"r²SCAN+rVV10": {"highest_filled": -8.2, "lowest_empty": -2.05}, "HSE06-D3(BJ)": {"highest_filled": -9.15, "lowest_empty": -1.85}}, "dipole_e_Å": -0.6}, {"state": "the leaving gas", "is": "a molecule of SiClF₃", "lengths_Å": {"Si72–Cl102": 2.0}, "bonded_neighbours_Å": {"Si72": "F99 1.56, F98 1.56, F100 1.56, Cl102 2.00", "Cl102": "Si72 2.00"}, "bader_charges_e": {"Si72": 3.32, "Cl102": -0.77}, "homo_lumo_gap_eV": {"r²SCAN+rVV10": 8.66, "HSE06-D3(BJ)": 9.2}}]}, "structures": {"about": "Positions in Å of the reacting groups and the atoms that hold them, with the vacuum along +z. The minima and saddles are r²SCAN+rVV10's. The slab is periodic in its plane, so two bonded atoms may be printed a cell apart.", "the path's start": "O70 9.94 6.34 15.40; Si72 8.82 7.46 15.64; Si79 11.51 6.32 15.02; F98 9.15 8.27 16.94; F99 8.86 8.47 14.43; F100 7.41 6.83 15.80; Cl102 10.27 3.35 17.64; H103 11.04 4.10 16.87", "saddle 1": "O70 9.91 6.37 15.40; Si72 8.70 7.60 15.70; Si79 11.54 6.31 15.00; F98 9.04 8.48 16.94; F99 9.26 8.52 14.50; F100 7.21 7.47 15.27; Cl102 8.20 5.72 17.26; H103 9.54 5.70 16.16", "saddle 2": "O70 10.15 6.16 15.70; Si72 8.73 7.49 15.92; Si79 11.71 6.25 15.10; F98 9.51 8.31 17.02; F99 9.29 7.98 14.50; F100 7.32 8.26 15.74; Cl102 7.77 5.93 16.94; H103 9.97 5.38 16.25", "the path's end": "O70 9.81 6.25 15.17; Si72 8.81 8.69 16.66; Si79 11.40 6.29 14.93; F98 9.90 7.94 17.50; F99 9.36 8.98 15.22; F100 8.61 10.08 17.37; Cl102 7.11 7.64 16.62; H103 9.21 6.24 14.40"}, "run_times": ["r²SCAN+rVV10 relaxation, with the learned potential PET-MAD choosing the steps, 16 runs (98 to 103 atoms): 52 to 216 s each on 16 vCPUs (AMD EPYC, AMD EPYC 9755, AMD EPYC 9845, Intel Xeon).", "r²SCAN+rVV10 single point, with a search for lower electronic states, 22 runs (98 to 103 atoms): 47 to 165 s each on 16 vCPUs (AMD EPYC, AMD EPYC 9755, AMD EPYC 9845, Intel Xeon).", "search for the lowest product with the learned potential PET-MAD and D3(BJ), 2 runs (101 to 103 atoms): 394 to 445 s each on 16 vCPUs (Intel Xeon).", "r²SCAN+rVV10 relaxation of a molecule in the DFT code, with the learned potential PET-MAD choosing the steps, 4 runs (2 to 5 atoms): 11 to 47 s each on 8 vCPUs (AMD EPYC, Intel Xeon).", "r²SCAN+rVV10 single point of a molecule in the DFT code, with a search for lower electronic states, 4 runs (2 to 5 atoms): 14 to 32 s each on 8 vCPUs (AMD EPYC).", "relaxations with the learned potential PET-MAD and D3(BJ) (101 atoms): 489 s on 8 vCPUs (AMD EPYC).", "search for the step's paths with the learned potential PET-MAD and D3(BJ) (103 atoms): 3,207 s on 16 vCPUs (Intel Xeon).", "starts for a second search with the learned potential PET-MAD and D3(BJ) (103 atoms): 388 s on 8 vCPUs (Intel Xeon).", "searches for saddles and their ends with a learned potential, and not DFT (103 atoms): 46 s on one shared H100.", "single points on a second search's paths with the learned potential PET-MAD and D3(BJ) (103 atoms): 87 s on 4 vCPUs (Intel Xeon).", "r²SCAN+rVV10 search for saddles and their ends in the DFT code, with the learned potential PET-MAD choosing the steps (103 atoms): 1,954 s on 16 vCPUs (AMD EPYC).", "first guesses at the step's saddles with the learned potential PET-MAD and D3(BJ) (103 atoms): 516 s on 16 vCPUs (AMD EPYC).", "relaxations with a learned potential, and not DFT (98 atoms): 50 s on one shared H100.", "checks of the proposed structures with the learned potential PET-MAD and D3(BJ) (103 atoms): 47 s on 8 vCPUs (Intel Xeon).", "rev-vdW-DF2 single point, with a search for lower electronic states, 2 runs (98 to 101 atoms): 27 to 47 s each on 16 vCPUs (AMD EPYC).", "RPBE single point, with a search for lower electronic states, 2 runs (98 to 101 atoms): 41 to 43 s each on 16 vCPUs (AMD EPYC, Intel Xeon).", "HSE06-D3(BJ) single point, with a search for lower electronic states, 2 runs (98 to 101 atoms): 11 to 12 s each on one H200.", "ωB97M-V single point, with a search for lower electronic states, 2 runs (98 to 101 atoms): 20 to 21 s each on one H200.", "rev-vdW-DF2 single point of a molecule in the DFT code, with a search for lower electronic states, 2 runs (2 to 5 atoms): 11 to 27 s each on 8 vCPUs (AMD EPYC).", "RPBE single point of a molecule in the DFT code, with a search for lower electronic states, 2 runs (2 to 5 atoms): 6 to 14 s each on 8 vCPUs (AMD EPYC, Intel Xeon).", "HSE06-D3(BJ) single point of a molecule in the DFT code, with a search for lower electronic states, 2 runs (2 to 5 atoms): 11 to 35 s each on 8 vCPUs (AMD EPYC).", "ωB97M-V single point of a molecule in the DFT code, with a search for lower electronic states, 2 runs (2 to 5 atoms): 27 to 56 s each on 8 vCPUs (AMD EPYC, Intel Xeon).", "rev-vdW-DF2 single points on 5 structures in the DFT code, with a search for lower electronic states (103 atoms): 318 s on 16 vCPUs (AMD EPYC 9755).", "RPBE single points on 5 structures in the DFT code, with a search for lower electronic states (103 atoms): 216 s on 16 vCPUs (AMD EPYC 9755).", "HSE06-D3(BJ) single points on 5 structures in the DFT code, with a search for lower electronic states (103 atoms): 62 s on one H100.", "ωB97M-V single points on 5 structures in the DFT code, with a search for lower electronic states (103 atoms): 115 s on one H100.", "r²SCAN+rVV10 force constants by finite differences in the DFT code, 6 runs (98 to 103 atoms): 257 to 925 s each on 16 vCPUs (AMD EPYC, AMD EPYC 9755, Intel Xeon).", "r²SCAN+rVV10 force constants by finite differences in the DFT code, 2 runs (2 to 5 atoms): 23 to 142 s each on 8 vCPUs (AMD EPYC).", "single points of a molecule or a capped cluster in HSE06-D3(BJ), ωB97M-V, r²SCAN+rVV10, in a triple-zeta basis, in the DFT code, 9 runs (2 to 11 atoms): 3 to 18 s each on 8 vCPUs (AMD EPYC, AMD EPYC 9755, Intel Xeon).", "CCSD(T) of a molecule or a capped cluster in a triple-zeta basis, with MP2 in a quadruple-zeta one, in the DFT code, 5 runs (9 to 11 atoms): 22 to 62 s each on 16 vCPUs (AMD EPYC, AMD EPYC 9755, Intel Xeon).", "CCSD(T) of a molecule or a capped cluster in a triple-zeta basis, with MP2 in a quadruple-zeta one, in the DFT code, 4 runs (2 to 6 atoms): 3 to 14 s each on 8 vCPUs (AMD EPYC, AMD EPYC 9755, Intel Xeon)."]}